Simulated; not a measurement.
{"formula": "K4Ni3F10", "space_group": "I4/mmm", "property": "magnetic ordering temperature, exchange couplings and magnons", "method": {"name": "r²SCAN+U (U = 2.4 eV on Ni) fit to collinear orders' energies, with a classical Monte Carlo", "program": "The DFT code and UppASD 6.0.2", "known_error": "On oxides and fluorides with a U it was mostly too low, and came within a quarter of the measured ordering temperature for 7 of 9 in our first test but only 1 of 11 in a second, where it gave 0.1 to 2 times the measured one, and it was far too high for a ferromagnetic iodide."}, "notes": ["The couplings are from the energies of collinear orders, with the relaxed crystal held. 14 runs were made, in cells of up to 34 atoms. The k-meshes have 20 to 49 points.", "The Curie–Weiss temperature is much rougher than an ordering temperature, and can have the wrong sign where couplings compete.", "A coupling's neighbours are the number of such pairs that an atom of its first site has, on average.", "With the same couplings, quantum spins S would have mean-field and Curie–Weiss temperatures (S + 1)/S times as large as these classical ones.", "With a U the couplings and magnons may still be too strong. Classical spins order too low, which can hide that in the temperature.", "An element's sites are numbered as they come in the structure.", "The remaining notes are on the crystal's structure and ground state.", "In our tests on five chlorides and bromides, the gap in r²SCAN with a U was up to 1.5 eV too narrow. We have tested no fluoride, whose gap may be several eV too narrow.", "r²SCAN+U can choose the wrong magnetic order, or give one to a crystal that really has none."], "caution": "Some of these results are doubtful; see the notes after them.", "structure": {"cell": {"a": 4.015, "c": 29.055}, "sites": [["K", "4e", 0, 0, 0.2975], ["K", "4e", 0, 0, 0.4315], ["Ni", "2a", 0, 0, 0], ["Ni", "4e", 0, 0, 0.1387], ["F", "4c", 0, 0.5, 0], ["F", "4e", 0, 0, 0.0691], ["F", "4e", 0, 0, 0.2073], ["F", "8g", 0, 0.5, 0.1377]], "relaxed_in": "r²SCAN+U (U = 2.4 eV on Ni)", "starting_structure": "a calculated one from the Alexandria database"}, "values": {"neel_temperature_K": 140, "mean_field_temperature_K": 244, "curie_weiss_temperature_K": -254, "model_keeps_the_order": true, "magnon_bandwidth_meV": 67, "fastest_magnon_speed_km_per_s": 23, "mean_spins_with_what_they_induce_μB": {"Ni1": 2.0, "Ni2": 2.0}, "chief_couplings": [{"pair": "Ni1–Ni1", "distance_Å": 4.02, "neighbours": 4, "spins": "opposed", "J_meV": -12.1}, {"pair": "Ni1–Ni1", "distance_Å": 5.68, "neighbours": 4, "spins": "parallel", "J_meV": -0.18}, {"pair": "Ni2–Ni2", "distance_Å": 4.02, "neighbours": 4, "spins": "opposed", "J_meV": -12.2}, {"pair": "Ni2–Ni2", "distance_Å": 5.68, "neighbours": 4, "spins": "parallel", "J_meV": -0.15}, {"pair": "Ni1–Ni2", "distance_Å": 4.03, "neighbours": 2, "spins": "opposed", "J_meV": -11.5}, {"pair": "Ni1–Ni2", "distance_Å": 5.69, "neighbours": 8, "spins": "parallel", "J_meV": -0.19}]}, "ground_state": {"method": "r²SCAN+U", "program": "dft", "energy_above_hull_meV_per_atom": 0, "magnetic_order": "antiferromagnetic"}, "notes_on_the_results": {"notes": ["They are fitted to E = −Σ J e·e over pairs of unit vectors, so a positive J favours parallel spins. There are 8 couplings, out to 7.1 Å, which take in those of longer bonds. Of the couplings, 2 are too small to tell from none, and taken as none. The fit misses the energies by 0.05 meV per spin, where those energies span 64 meV per spin.", "All of one atom's couplings add up to: Ni1 +68.9, Ni2 +58.9 meV. In such a sum each counts as positive where it favours this order. In the model, parallel spins lie 64 meV per spin above this order, with the structure held.", "In the model this order is stable against every small turn, so no spiral, canting or other order lies lower.", "In one direction its order has next to no stiffness, since its layers or chains are hardly coupled or since couplings cancel, and a lone layer or chain of such spins never quite orders. So the Monte Carlo's figure is only an estimate: the temperature at which the order spreads across the finite sample that was simulated, or across one of its layers. Whether and where the real crystal orders would depend on its anisotropy and on quantum fluctuations, which are left out.", "The magnons are from linear spin-wave theory without anisotropy. The long waves' speed in the slowest direction couldn't be settled."]}, "run_times": {"this_property": ["r²SCAN+U single point, 9 runs (spin-polarised): from 14 s (17 atoms, 49 k-points) to 59 s (34 atoms, 20 k-points) on 4 vCPUs (Intel Xeon), summing to 5.0 min.", "r²SCAN+U single point, 5 runs (34 atoms, 36 k-points, spin-polarised): 21 to 46 s each on 16 vCPUs (Intel Xeon), summing to 2.5 min.", "UppASD, classical Heisenberg Monte Carlo temperature scan with the model's ground state and spin waves (6 spins and 44 couplings per cell, supercells of some thousands of spins): 35 s on 16 vCPUs (Intel Xeon).", "Together these used 69 vCPU-minutes."]}}